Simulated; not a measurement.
{"formula": "Cs2KNp2S7", "space_group": "I4/mmm", "property": "Bader charges", "method": {"name": "r²SCAN+rVV10, with Bader's analysis of the density", "program": "our DFT code", "known_error": "In our tests on over 100 crystals, our DFT code's and VASP's mean charges of an element differed by 0.01 e in the median, and by about 0.3 e at most, in perchlorates, where our DFT code's match a calculation with all the electrons."}, "notes": ["Sites are numbered by element in the order of the structure's list, and are given only where an element's atoms differ by 0.05 e or more.", "A Bader charge is not an oxidation state: in a salt it's usually smaller, and in an alloy it also counts how the atoms share the space.", "Our own script averages the atoms' charges, and gives any maximum of the density on a bond between two like atoms of a non-metal or metalloid to those atoms.", "Electrons between the atoms, as in an electride, count as an atom's unless the density has a maximum there.", "The values leave out spin–orbit coupling.", "The remaining notes are on the crystal's structure and ground state.", "A partly filled 5f shell has several states in r²SCAN, and a calculation can end in one that is up to 0.1 eV per atom above the lowest, with another gap and another ranking of the magnetic orders.", "The ground state's moments on neptunium are the spins alone, without the orbital moments that spin–orbit coupling brings. The real moments on neptunium, and their order, may be quite different, or they may vanish.", "r²SCAN puts the filled 5f levels of neptunium too high and the empty ones too low, which can close a gap.", "r²SCAN+rVV10 can give a metal moments that are too large, or that the real one lacks, and can choose the wrong order."], "structure": {"cell": {"a": 5.173, "c": 27.264}, "sites": [["Cs", "4e", 0, 0, 0.1855], ["K", "2a", 0, 0, 0], ["Np", "4e", 0, 0, 0.4061], ["S", "2b", 0, 0, 0.5], ["S", "4e", 0, 0, 0.3163], ["S", "8g", 0, 0.5, 0.0911]], "relaxed_in": "r²SCAN+rVV10", "starting_structure": "a calculated one from the Alexandria database"}, "values": {"mean_charges_e": {"Cs": 0.82, "K": 0.87, "Np": 2.0, "S": -0.93}, "charges_of_unlike_sites_e": {"S1": -0.88, "S2": -0.92, "S3": -0.95}, "mean_basin_volumes_Å3": {"Cs": 38.2, "K": 22.4, "Np": 17.6, "S": 32.1}}, "ground_state": {"method": "r²SCAN+rVV10", "program": "our DFT code", "energy_above_hull_meV_per_atom": 118, "magnetic_order": "antiferromagnetic"}, "notes_on_the_results": {"notes": ["The remaining notes are on the crystal's structure and ground state.", "Spin–orbit coupling takes the ground state's density of states at the Fermi level from 0.18 to 0.25 per eV per atom."]}, "run_times": {"this_property": ["Our DFT code, r²SCAN+rVV10 single point with Bader charges (12 atoms, 240 k-points, spin-polarised): 3.5 min on 16 vCPUs (Intel Xeon)."]}}